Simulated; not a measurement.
{"formula": "CoSeO3·H2O", "space_group": "P2_1/c", "property": "dielectric response", "method": {"name": "r²SCAN+U+rVV10 (U = 2.3 eV on Co) finite displacements for the vibrations and the Born charges, by forces and Berry phases, and HSE06 perturbation theory for the electronic permittivity, at 0 K, in its magnetic order", "program": "dft", "known_error": "In our tests of this method on magnetic insulators in which HSE06 gave a value, most of them with a U, the electronic permittivity was typically 5% from the measured one (12 crystals, whose mean errors reached 10%), and the static one typically 7% (15, many measured at room temperature, whose mean errors reached 21%), but no tested crystal was molecular or hydrogen-bonded or was made of layers or chains."}, "notes": ["Perturbation theory here doesn't take r²SCAN with spin, so the electronic permittivity is HSE06's, on the same structure.", "Harmonic stretches of bonds to H lie several per cent above the real ones.", "Any group that turns in the real crystal, and would add to the static permittivity, is held here in one orientation.", "The indices and the reflectance, at normal incidence, hold well below the gap and above the vibrations, and the polarisability is by Clausius and Mossotti's relation. A single permittivity is a mean over directions, and the single index and the reflectance follow from the mean electronic permittivity. The principal indices are listed lowest first, and the birefringence is their spread.", "Tensors have x along a and y in the plane of a and b, and a Born tensor is that of the atom at its site's listed position, with a row for each direction of the field. An element's sites are numbered in the structure's order.", "The listed frequencies are harmonic, at Γ and transverse, with each degenerate set given once. Stability away from Γ wasn't calculated.", "The remaining notes are on the crystal's structure and ground state.", "In our tests on oxides, the gap in r²SCAN with a U missed measured ones by 0.5 eV on average, and was about as often too wide as too narrow.", "r²SCAN+U+rVV10 can choose the wrong magnetic order, or give one to a crystal that really has none."], "values": {"static_permittivity": 6.14, "electronic_permittivity": 3.14, "ionic_permittivity": 3.0, "refractive_index": 1.77, "principal_refractive_indices": [1.685, 1.789, 1.839], "birefringence": 0.153, "reflectance_below_the_gap": 0.078, "electronic_polarisability_Å3_per_formula_unit": 8.56, "static_permittivity_tensor": [[6.84, 0, -1.07], [0, 4.65, 0], [-1.07, 0, 6.94]], "electronic_permittivity_tensor": [[3.35, 0, -0.06], [0, 2.84, 0], [-0.06, 0, 3.23]], "born_charges_e": [{"site": "Co", "mean": 2.15, "tensor": [[2.26, -0.03, 0.03], [0.15, 1.94, -0.01], [0, 0.03, 2.26]]}, {"site": "H1", "mean": 0.59, "tensor": [[0.53, -0.08, -0.12], [-0.05, 0.37, -0.07], [0.05, -0.04, 0.86]]}, {"site": "H2", "mean": 0.66, "tensor": [[0.84, -0.2, -0.32], [-0.09, 0.44, 0.05], [-0.39, 0.08, 0.72]]}, {"site": "Se", "mean": 2.62, "tensor": [[3.1, 0.5, -0.04], [0.52, 2.03, 0.03], [-0.04, 0.01, 2.72]]}, {"site": "O1", "mean": -1.56, "tensor": [[-2.57, 0.83, 0.07], [-0.03, -1.13, -0.03], [0.08, -0.08, -0.99]]}, {"site": "O2", "mean": -1.63, "tensor": [[-1.48, 0.53, -0.21], [0.15, -1.26, 0.34], [-0.14, 0.87, -2.13]]}, {"site": "O3", "mean": -1.68, "tensor": [[-1.57, -0.45, 0.33], [-0.07, -1.27, 0.28], [0.23, 0.82, -2.21]]}, {"site": "O4", "mean": -1.15, "tensor": [[-1.11, 0.12, 0.25], [0.21, -1.11, -0.08], [0.21, -0.08, -1.22]]}], "infrared_active_frequencies_cm-1": [96, 113, 136, 148, 151, 159, 177, 192, 196, 201, 204, 222, 240, 249, 251, 255, 278, 281, 292, 346, 348, 375, 407, 422, 430, 437, 441, 483, 495, 625, 640, 710, 721, 781, 789, 826, 837, 864, 879, 1594, 1597, 3412, 3416, 3578, 3579], "permittivity_that_each_adds": [0.0, 0.0, 0.05, 0.0, 0.0, 0.29, 0.1, 0.04, 0.01, 0.28, 0.15, 0.0, 0.01, 0.04, 0.0, 0.11, 0.18, 0.1, 0.03, 0.0, 0.08, 0.0, 0.18, 0.2, 0.03, 0.01, 0.14, 0.15, 0.01, 0.39, 0.0, 0.12, 0.04, 0.05, 0.05, 0.03, 0.05, 0.03, 0.0, 0.02, 0.0, 0.02, 0.0, 0.01, 0.0], "other_optical_frequencies_cm-1": [33, 43, 50, 102, 124, 136, 148, 151, 160, 167, 190, 193, 199, 209, 223, 240, 240, 253, 259, 280, 284, 296, 344, 350, 373, 409, 434, 446, 450, 460, 486, 500, 624, 639, 709, 731, 792, 795, 829, 834, 873, 884, 1596, 1599, 3412, 3417, 3577, 3578], "highest_polar_longitudinal_frequency_cm-1": 3599}, "structure": {"cell": {"a": 4.77, "b": 12.782, "c": 7.307, "beta": 129.36}, "sites": [["Co", "4e", 0.2038, 0.2318, 0.3835], ["H", "4e", 0.2611, 0.6104, 0.9577], ["H", "4e", 0.4477, 0.6277, 0.2238], ["Se", "4e", 0.3801, 0.5979, 0.6141], ["O", "4e", 0.047, 0.6295, 0.6205], ["O", "4e", 0.2556, 0.1737, 0.6633], ["O", "4e", 0.2988, 0.674, 0.3864], ["O", "4e", 0.5026, 0.1113, 0.3845]], "relaxed_in": "r²SCAN+U+rVV10 (U = 2.3 eV on Co)", "starting_structure": "a calculated one from the Materials Project"}, "ground_state": {"method": "r²SCAN+U+rVV10", "program": "dft", "energy_above_hull_meV_per_atom": 8, "magnetic_order": "antiferromagnetic"}, "notes_on_the_results": {"notes": ["Light that passes straight through the layers has indices of 1.789 and 1.839, which differ by 0.049.", "For a field straight across the layers the static permittivity is 4.65. Of the 3.00 that the ions add to the mean permittivity, 0.39 comes from the vibration at 625 cm⁻¹ (kinetic energy 82% O and 16% Se), 0.29 from that at 159 cm⁻¹ (73% O and 10% Se) and 0.28 from that at 201 cm⁻¹ (58% O and 32% Co). The polar vibrations' mean frequency, weighted by what each adds and taken over inverse squares, is 274 cm⁻¹. That leaves out those under 159 cm⁻¹, which together add only 0.06.", "The lowest optical vibration's kinetic energy is 36% Se, 32% Co and 31% O, and the highest one's 94% H.", "The structure's symmetry forbids piezoelectricity.", "For comparison, the crystal was relaxed again and calculated wholly in PBEsol, with a U of 3.32 eV on Co, without dispersion forces. Its volume there is 2.4% larger. Its gap on the k-mesh is then 2.85 eV. That gives a mean electronic permittivity of 3.54 and a static one of 6.80, with the lowest vibration at 26 cm⁻¹. That relaxation, and any run in PBEsol with phonons or Berry phases, count in this record's times, but not in its values."]}, "run_times": {"this_property": ["r²SCAN+U+rVV10 finite-difference Γ-point phonons with their ground state (32 atoms, 24 k-points, spin-polarised): 52 min on 16 vCPUs (Intel Xeon).", "r²SCAN+U+rVV10 single point with Berry-phase polarisation, 49 runs (32 atoms, 40 k-points, spin-polarised): 19 to 71 s each on 16 vCPUs, summing to 27 min.", "HSE06 single point (32 atoms, 8 k-points, spin-polarised): 73 s on 16 vCPUs (AMD EPYC).", "HSE06 DFPT permittivity and Born charges with their ground state (32 atoms, 8 k-points, further k-points of its own for the field's response, spin-polarised): 7.9 min on 16 vCPUs (AMD EPYC).", "PBEsol+U single point, 2 runs (32 atoms, 24 k-points, spin-polarised): 42 s to 1.8 min each on 4 vCPUs.", "PBEsol+U search for the lowest filling of the orbitals (32 atoms, 8 k-points, spin-polarised, light settings): 88 s on 4 vCPUs (AMD EPYC).", "PBEsol+U relaxation, 2 runs (32 atoms, spin-polarised): 41 s (112 k-points, 2 steps) and 52 s (24 k-points, 11 steps) on 16 vCPUs (AMD EPYC).", "PBEsol+U single point with band energies, 3 runs (32 atoms, 112 k-points, spin-polarised): from 33 s (bands at 34 k-points) to 68 s (bands at 99 k-points) on 16 vCPUs (AMD EPYC), summing to 2.2 min.", "PBEsol+U DFPT Γ-point phonons, permittivity and Born charges with their ground state (32 atoms, 48 k-points, 192-point k-mesh for the field's response in a reduced basis, spin-polarised): 1.9 h on 16 vCPUs (AMD EPYC).", "Together these used 55 vCPU-hours."]}}